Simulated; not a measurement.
{"formula": "CoP", "space_group": "Pnma", "property": "the elastic constants, and the bulk, shear and Young's moduli", "method": {"name": "small strains, starting from the crystal as relaxed in revPBE+D3", "program": "our DFT code", "run_in": "revPBE+D3", "as_run": ["Our DFT code strained the relaxed crystal, in revPBE+D3."], "in_general": "The cell is strained slightly along each independent direction, its atoms are relaxed, and the elastic constants are read from the stresses, in the ground state's own method and magnetic order. The moduli are Hill's means for a dense polycrystal at 0 K. They say how a perfect crystal gives at first, and nothing of when it yields or breaks. Our DFT code, VASP or ABINIT gives the forces and stresses, and our own scripts fit the constants to them. Outside our DFT code they also relax the atoms, and they correct VASP's stress for its cutoff."}, "notes": ["Our DFT code strained the relaxed crystal, in revPBE+D3."], "values": {"bulk_modulus_in_GPa": 228, "shear_modulus_in_GPa": 129, "Young's_modulus_in_GPa": 326}, "structure": {"cell": {"a": 4.977, "b": 3.203, "c": 5.439}, "sites": [["Co", "4c", 0.0036, 0.25, 0.1943], ["P", "4c", 0.1876, 0.25, 0.5816]], "relaxed_in": "revPBE+D3", "starting_structure": "a measured one from the Crystallography Open Database"}, "notes_on_the_results": {"notes": ["Elastic constants in GPa (atoms relaxed under strains of about 2%, x along a and y in the plane of a and b): C₁₁ = 409, C₁₂ = 163, C₁₃ = 131, C₂₂ = 336, C₂₃ = 172, C₃₃ = 373, C₄₄ = 133, C₅₅ = 164, C₆₆ = 148.", "A polycrystal, by Hill's mean: bulk modulus 228 GPa, shear modulus 129 GPa, Young's modulus 326 GPa, Poisson's ratio 0.26."]}, "run_times": {"this_calculation": ["Our DFT code, revPBE+D3 relaxation in a fixed cell for the elastic constants, 6 runs (8 atoms, 3,822 k-points): from 51 s to 2.3 min (both of those: 5 steps) on 16 vCPUs, summing to 7.5 min."]}}